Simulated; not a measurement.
{"formula": "TiVPt14", "space_group": "P4/mmm", "property": "relaxed structure and formation energy", "method": {"name": "r²SCAN", "program": "our DFT code", "known_error": "On magnetic metals in our tests, it missed measured formation enthalpies by 0.08 eV per atom and volumes by 2% on average. Its competing phases and elements may have used any of our builds. Put on one zero, their energies agreed within 0.13 meV per atom in nine of ten, but about one magnetic run in fifty ended in another state."}, "notes": ["A learned potential took the relaxation's first steps, and DFT finished it. No distortion of lower symmetry was looked for, except any that an order of spins or orbitals brings, so the crystal may be unstable against one.", "The values with spin–orbit coupling rest on a further run, with no atom moved and the spins started along c. All the others leave it out. In our tests on six compounds, our DFT code and VASP differed by 0.01 eV per atom on average in the coupling's effect on the formation energy.", "The hull is built from a list of measured and predicted phases of these elements, in the same method. Most of those were relaxed by a learned potential and then loosely by DFT, which in a few left the potential's cell as it was.", "In our tests the cohesive energies of 22 transition metals missed by 0.4 eV per atom on average, and a compound carries its elements' errors in proportion.", "The states at the Fermi level are averaged over about 0.1 eV.", "A label such as Pt1 counts that element's sites, in the structure's order.", "The formation energy is relative to ω-Ti (lower in r²SCAN than its usual form), bcc V and fcc Pt.", "Our list of phases has no other structure of this formula, so none was compared.", "r²SCAN can give a metal moments that are too large, or that the real one lacks, and can choose the wrong order."], "values": {"formation_energy_eV_per_atom": -0.399, "energy_above_hull_meV_per_atom": 28, "cohesive_energy_eV_per_atom": 5.95, "band_gap_eV": 0.0, "states_at_fermi_level_per_eV_per_atom": 1.05, "unenhanced_sommerfeld_coefficient_mJ_per_K2_per_mol_of_atoms": 2.48, "density_g_per_cm3": 19.48, "volume_Å3_per_atom": 15.08, "magnetic_order": "antiferromagnetic", "kind_of_order_is_decided_in_this_method": true, "net_moment_μB_per_formula_unit": 0.0, "formation_energy_with_spin_orbit_eV_per_atom": -0.381, "band_gap_with_spin_orbit_eV": 0.0, "states_at_fermi_level_with_spin_orbit_per_eV_per_atom": 1.07, "dimensions_of_bonding": 3, "is_polar": false, "nearest_neighbours_Å": {"Pt–Pt": 2.72, "V–Pt": 2.72, "Ti–Pt": 2.73}, "neighbours": {"Ti": "12 Pt (8 at 2.73 and 4 at 2.76 Å) [cuboctahedron]", "V": "12 Pt (8 at 2.72 and 4 at 2.76 Å) [cuboctahedron]", "Pt1, Pt2 and Pt3": "12 Pt at 2.76 to 2.84 Å [cuboctahedron]", "Pt4": "8 Pt at 2.72 Å, 2 Ti at 2.76 Å and 2 V at 2.76 Å [cuboctahedron]", "Pt5": "1 V at 2.72 Å, 10 Pt at 2.72 to 2.84 Å and 1 Ti at 2.73 Å [cuboctahedron]"}, "shortest_distances_of_other_pairs_Å": {"Ti–V": 3.9}, "lowest_mixture_of_other_formulas": [{"formula": "TiPt8", "space_group": "I4/mmm", "share_of_atoms": 0.562, "formation_energy_eV_per_atom": -0.487, "structure_is_from": "the Materials Project"}, {"formula": "VPt5", "space_group": "Cmmm", "share_of_atoms": 0.25, "formation_energy_eV_per_atom": -0.39, "structure_is_from": "Alexandria"}, {"formula": "VPt8", "space_group": "I4/mmm", "share_of_atoms": 0.188, "formation_energy_eV_per_atom": -0.294, "structure_is_from": "the Materials Project"}], "energy_above_that_mixture_meV_per_atom": 28}, "structure": {"cell": {"a": 5.521, "c": 7.913}, "sites": [["Ti", "1a", 0, 0, 0], ["V", "1c", 0.5, 0.5, 0], ["Pt", "1b", 0, 0, 0.5], ["Pt", "1d", 0.5, 0.5, 0.5], ["Pt", "2e", 0, 0.5, 0.5], ["Pt", "2f", 0, 0.5, 0], ["Pt", "8r", 0.2508, 0.2508, 0.2403]], "relaxed_in": "r²SCAN", "before_relaxation": {"source": "a calculated one from the Alexandria database", "space_group": "P4/mmm", "cell": {"a": 5.597, "c": 7.859}, "sites": [["Ti", "1a", 0, 0, 0], ["V", "1c", 0.5, 0.5, 0], ["Pt", "1b", 0, 0, 0.5], ["Pt", "1d", 0.5, 0.5, 0.5], ["Pt", "2e", 0, 0.5, 0.5], ["Pt", "2f", 0, 0.5, 0], ["Pt", "8r", 0.251, 0.251, 0.2404]]}}, "run_times": {"relaxation_and_ground_state": ["The learned potential PET-OMat, first guess at the structure, which DFT may not use (16 atoms): 8 s on 4 vCPUs (AMD EPYC).", "Our DFT code, r²SCAN single point, 13 runs (16 atoms): from 17 s (150 k-points, light settings) to 83 s (36 k-points, spin-polarised) on 4 vCPUs (Intel Xeon), summing to 9.4 min.", "Our DFT code, r²SCAN single point, 7 runs: from 23 s (32 atoms, 75 k-points, spin-polarised, light settings) to 3.6 min (32 atoms, 432 k-points, spin-polarised) on 16 vCPUs, summing to 7.6 min.", "Our DFT code, r²SCAN relaxation, 6 runs: from 23 s (16 atoms, 150 k-points, 5 steps) to 1.8 min (16 atoms, 864 k-points, spin-polarised, 4 steps) on 16 vCPUs, summing to 6.2 min.", "Our DFT code, r²SCAN single point with band energies (32 atoms, 432 k-points, bands at 69 k-points, spin-polarised): 5.5 min on 16 vCPUs (Intel Xeon).", "Our DFT code, r²SCAN single point with density of states (32 atoms, 36 k-points, 288-point k-mesh for the density of states, spin-polarised): 65 s on 16 vCPUs (Intel Xeon).", "Our DFT code, r²SCAN+SOC single point with density of states (32 atoms, 36 k-points, 288-point k-mesh for the density of states): 4.8 min on 16 vCPUs (Intel Xeon).", "Together these used 7.4 vCPU-hours."]}}